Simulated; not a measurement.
{"property": "migration barrier, by several methods", "host": "BeO", "host_structure": "wurtzite", "defect": "interstitial Li", "charge": 1, "unpaired_electrons": 0, "definition": "The highest point of the lowest path that was found on which the guest can travel without end in at least one direction, counted from the defect's lowest form (a form is a relaxed local minimum), at a fixed charge and spin. As for diffusion in equilibrium, the path needn't pass through that form, though a guest that starts there has to get out of it first. The guest may take a host atom's site while that atom stays beside it (within 3.3 Å for the lowest form, unless the path has a lower one, and about 4.6 Å on the way, or 0.3 Å more in the larger cell). It leaves out the energy to form the defect, and any trapping at others. That path is r²SCAN's, for travel within the (0 0 1) plane. Only this charge was tried. It needn't be the stable one at a given Fermi level.", "in_every_method": "The structures are r²SCAN's, in fixed supercells on the host's r²SCAN lattice, and the other methods' values are at those. A method shares the doubts of those that it builds on. There is no zero-point, thermal or spin–orbit term, and the two functionals have no added dispersion term. The values are for supercells with no spin polarisation, and a state with opposite moments on two parts of the defect can be lower. A charged cell has a uniform background, and no correction, which would nearly cancel in a barrier.", "check_against_measurements": "The only measured barriers of interstitials in oxides were of H, Li and He in TiO₂, SnO₂ and In₂O₃. The methods agreed far better with each other than with those. The search can miss a lower form or path, which no later method would mend, and a measured barrier can include trapping or be along a harder direction.", "methods": [{"method": "r²SCAN", "program": "dft", "how": "Plane-wave PAW DFT, on the host's r²SCAN lattice, with the supercell fixed and all atoms free. Forms were relaxed from many starts and joined by climbing-image elastic bands, in r²SCAN at 420 eV, in 144 sites with one mean-value k-point. The search then went on from its low forms and hops in 432 sites with the Γ point. In all it took 45 relaxations and 25 bands in r²SCAN. r²SCAN's barrier is from single points on the deciding structures, at 520 eV with one mean-value k-point. Those runs were made earlier, and aren't among the times below.", "known_error": "It missed 5 measured barriers in oxides by 0.42 eV on average (at worst 1.16 too low).", "barrier_eV": 1.39}, {"method": "HSE06", "program": "dft", "how": "r²SCAN's value, plus the change from r²SCAN to HSE06 in self-consistent single points, in 144 sites at 520 eV with one mean-value k-point.", "known_error": "It missed 5 measured barriers in oxides by 0.44 eV on average (at worst 1.17 too low).", "barrier_eV": 1.32}, {"method": "RPA+ on r²SCAN's orbitals", "program": "dft", "how": "r²SCAN's value, plus the change from r²SCAN to exact exchange with random-phase correlation and a local short-range correction, evaluated once on r²SCAN's orbitals. That is for the whole cell of 144 sites at 500 eV, without the cores' correlation, at the one k-point (½, ½, 0).", "known_error": "It missed 5 measured barriers in oxides by 0.47 eV on average (at worst 1.16 too low). Another k-point moved its change by up to 0.24 eV in a test with a small gap, and by 0.03 or less in four others.", "barrier_eV": 1.5, "each_run_with_its_scf": ["17.4 minutes on 32 vCPUs, with 22 GiB", "22.7 minutes on 32 vCPUs, with 22 GiB"]}, {"method": "RPA+ on HSE06's orbitals", "program": "dft", "how": "HSE06's value, plus the change from HSE06 to exact exchange with random-phase correlation and a local short-range correction, evaluated once on HSE06's orbitals. That is for the whole cell of 144 sites at 500 eV, without the cores' correlation, at the one k-point (½, ½, 0).", "known_error": "It missed 5 measured barriers in oxides by 0.47 eV on average (at worst 1.16 too low). Other k-points moved its change by up to 0.05 eV in five hops in Si and Ge.", "barrier_eV": 1.49, "each_run_with_its_scf": ["23.7 minutes on 32 vCPUs, with 28 GiB", "21.3 minutes on 32 vCPUs, with 28 GiB"]}, {"method": "CCSD(T) embedded in RPA+", "program": "dft", "how": "The value in RPA+ on HSE06's orbitals, plus the change when coupled cluster with singles, doubles and perturbative triples replaces it for 58 electrons on and around 1 Li, 3 Be and 7 O, in the same cell and at the same k-point. It keeps about 8 to 11 virtual natural orbitals for each occupied one, with an MP2 correction for more. The rest of the crystal stays in RPA+.", "known_error": "It missed 5 measured barriers in oxides by 0.46 eV on average (at worst 1.13 too low). A larger region or more virtual orbitals moved it by up to 0.03 eV in five simple closed-shell hops.", "barrier_eV": 1.48, "each_run_with_its_scf_and_rpa": ["51.0 minutes on 32 vCPUs, with 40 GiB", "50.2 minutes on 32 vCPUs, with 39 GiB"]}], "warnings_in_those_runs": {"correlation_precision": "With these settings, the correlated method runs partly below double precision."}, "structures": {"about": "r²SCAN's places in the smaller cell, in Å, of the atoms near the change, at the minimum and then at the saddle, where like atoms are paired by nearness. The saddle needn't lie beside the minimum, so the arrows needn't show a single hop, and an atom's periodic image may be nearer to the guest than the place that is shown. A star marks CCSD(T)'s region.", "unit_cell_ang": [[2.69, 0.0, 0.0], [-1.345, 2.33, 0.0], [0.0, 0.0, 4.37]], "supercell_ang": [[0.0, 9.319, 0.0], [-8.071, -4.66, 0.0], [0.0, 0.0, 13.109]], "atoms": ["Li* 0.00 0.00 0.00 → 0.03 1.52 -0.26", "Be* 0.00 1.70 -0.88 → 0.00 1.56 -1.96", "O* 0.00 1.56 -3.50 → 0.00 1.55 -3.49", "O* 0.00 3.17 -1.35 → 0.00 3.08 -1.42", "O* 0.00 1.56 0.85 → 0.00 1.55 1.31", "O* -1.33 0.77 -1.31 → -1.32 0.79 -1.42", "O* 1.33 0.77 -1.31 → 1.33 0.79 -1.43", "O* -1.35 -0.78 0.85 → -1.34 -0.75 0.86", "O* 1.35 -0.78 0.85 → 1.34 -0.75 0.86", "Be* -1.47 -0.85 -0.88 → -1.34 -0.79 -0.79", "Be* 1.47 -0.85 -0.88 → 1.34 -0.79 -0.79", "O 0.00 -1.53 -1.31 → 0.00 -1.55 -1.33", "Be 0.00 3.13 -3.02 → 0.00 3.28 -3.09", "Be -1.35 0.78 -3.00 → -1.49 0.69 -3.09", "Be 1.35 0.78 -3.00 → 1.49 0.69 -3.09", "Be 1.40 0.81 1.45 → 1.36 0.77 1.53", "Be 0.00 -1.62 1.45 → 0.00 -1.54 1.41", "Be -1.40 0.81 1.45 → -1.37 0.77 1.53", "Be 0.00 3.12 1.40 → 0.00 3.13 1.53", "Be -1.36 3.91 -0.79 → -1.36 3.88 -0.79", "Be 1.36 3.91 -0.79 → 1.36 3.88 -0.79", "Be -2.69 1.56 -0.79 → -2.69 1.56 -0.79", "Be 2.69 1.56 -0.79 → 2.70 1.56 -0.79", "O 2.70 1.56 0.86 → 2.67 1.54 0.86", "O 1.35 3.88 0.86 → 1.33 3.87 0.86", "O -2.70 1.56 0.86 → -2.67 1.54 0.86", "O -1.35 3.88 0.86 → -1.33 3.87 0.86", "O 2.67 3.10 -1.33 → 2.69 3.10 -1.33", "O -2.67 3.10 -1.33 → -2.69 3.10 -1.33", "O -1.35 3.89 -3.52 → -1.37 3.91 -3.54", "O -2.69 1.55 -3.51 → -2.72 1.56 -3.54", "O 1.35 3.89 -3.52 → 1.37 3.91 -3.54", "O -1.35 -0.78 -3.50 → -1.36 -0.81 -3.54", "O 2.69 1.55 -3.51 → 2.72 1.56 -3.54", "O 1.35 -0.78 -3.50 → 1.36 -0.81 -3.54", "Be 0.00 -3.11 -0.79 → 0.00 -3.11 -0.78", "O 0.00 -3.12 0.86 → 0.00 -3.10 0.86", "Be 0.00 1.56 -5.17 → 0.00 1.55 -5.22", "Be -2.68 3.11 -2.99 → -2.70 3.11 -2.98", "Be 2.68 3.11 -2.99 → 2.70 3.11 -2.98", "Be 0.00 -1.55 -3.00 → 0.00 -1.57 -2.99"]}, "run_times": ["r²SCAN single point, in the DFT code, 2 runs (145 atoms): 9 to 10 s each on 16 vCPUs (AMD EPYC).", "HSE06 single point, in the DFT code, 2 runs (145 atoms): 39 to 40 s each on 16 vCPUs (AMD EPYC).", "RPA+ single point on r²SCAN's orbitals, in the DFT code, 2 runs (145 atoms): 1,047 to 1,363 s each on 32 vCPUs (AMD EPYC).", "RPA+ single point on HSE06's orbitals, in the DFT code, 2 runs (145 atoms): 1,279 to 1,424 s each on 32 vCPUs (AMD EPYC).", "CCSD(T) within RPA+ single point on HSE06's orbitals, in the DFT code, 2 runs (145 atoms): 3,015 to 3,061 s each on 32 vCPUs (AMD EPYC)."]}